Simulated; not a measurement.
{"series": "Permittivity and gap: a (110) superlattice of rutile TiO₂ and another oxide, with 2 and 2 planes of cations in turn, stress-free", "what_changes": "that oxide", "about": "These values are gathered from the members' own records, and the series may have further members that aren't given here. A pair of members is compared in the methods that have both. The methods disagree on it if two put it in opposite orders, each by more than any stated margin, and it's otherwise too close to tell if one is within that margin. Signs are counted likewise. A percentage is null where the mean size is within the margin. Agreement between methods doesn't show that they're right.", "quantities": [{"quantity": "1000 over the static permittivity normal to the layers", "methods_and_checks": ["DFT in VASP at 0 K, in small ordered cells, from structures that the learned potential PET-MAD proposed. Each functional has its own relaxations. A ferroelectric cell's permittivity is that of one frozen domain. So a dopant or strain that makes it more polar can lower it here, and yet raise it at room temperature, by bringing the Curie point nearer. No such permittivity has a check against measurements. Of the checks against measurements that bear on such cells, r²SCAN+rVV10 passed 1 and missed 2, as the members' records say. None was of a superlattice. Undoped rutile TiO₂ is much too soft here. Its permittivity in r²SCAN+rVV10 is about 270 along a and 440 along c, against a measured 90 and 167 at room temperature, and 115 and 251 at 4 K (Samara and Peercy). So it probably turns polar too readily with strain or dopants. In PBEsol even the stress-free crystal distorts, by its vibration at (½, ½, ¼), which the real one doesn't."], "members": [{"member": "GeO₂", "note": "Its own record lists a doubt."}, {"member": "HfO₂"}, {"member": "SiO₂", "note": "By formal charges, its ions' shifts give a polarisation in µC/cm² of 0 in r²SCAN+rVV10, 4.4 in PBEsol and 1 in the LDA. Its own record lists a doubt."}, {"member": "SnO₂"}, {"member": "ZrO₂", "note": "Its own record lists a doubt."}], "agreement": {"margin": 0.5, "all methods": {"on_each_member's_sign": {"agree": 5, "disagree": 0}, "on_each_pair's_order": {"agree": 9, "disagree": 1}}}}, {"quantity": "1000 over the mean static permittivity"}, {"quantity": "the permittivity between fields of ±1 MV/cm normal to the layers", "methods_and_checks": ["DFT in VASP at 0 K, in small ordered cells, from structures that the learned potential PET-MAD proposed. Each functional has its own relaxations. Of the checks against measurements that bear on such cells, r²SCAN+rVV10 passed none and missed 1, as the members' records say. None was of a superlattice."], "members": [{"member": "GeO₂", "note": "Its own record lists a doubt."}, {"member": "HfO₂"}, {"member": "SiO₂", "note": "Its own record lists a doubt."}, {"member": "SnO₂"}, {"member": "ZrO₂", "note": "Its own record lists a doubt."}], "agreement": {"margin": 1.5, "all methods": {"on_each_member's_sign": {"agree": 5, "disagree": 0}, "on_each_pair's_order": {"agree": 9, "disagree": 0, "too_close_to_tell": 1}}}}, {"quantity": "the gap, in eV", "methods_and_checks": ["DFT in VASP at 0 K, in small ordered cells, from structures that the learned potential PET-MAD proposed. Each functional has its own relaxations, but for the hybrids and any G₀W₀, which are on the r²SCAN+rVV10 structures. Of the checks against measurements that bear on such cells, HSE06 passed 1 and missed none, as the members' records say. None was of a superlattice."], "members": [{"member": "GeO₂", "note": "Its own record lists a doubt.", "HSE06": 3.35, "dielectric-dependent hybrid": 3.25}, {"member": "HfO₂", "HSE06": 3.93, "dielectric-dependent hybrid": 3.97}, {"member": "SiO₂", "note": "Its own record lists a doubt.", "HSE06": 2.9, "dielectric-dependent hybrid": 2.95}, {"member": "SnO₂", "HSE06": 3.58, "dielectric-dependent hybrid": 3.64}, {"member": "ZrO₂", "note": "Its own record lists a doubt.", "HSE06": 3.95, "dielectric-dependent hybrid": 3.95}], "agreement": {"margin": 0.02, "all methods": {"on_each_member's_sign": {"agree": 5, "disagree": 0}, "on_each_pair's_order": {"agree": 9, "disagree": 0, "too_close_to_tell": 1}}}}]}